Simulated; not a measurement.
{"formula": "C8H8N2O4", "space_group": "P-1", "property": "band gap", "method": {"name": "HSE06, without phonons or spin–orbit coupling, but for the values that name the coupling", "program": "dft", "known_error": ""}, "notes": ["HSE06's band edges were sought on its k-mesh, at points where the ground state's bands lie at or near their edges, and where its own levels pointed to a narrower gap. So a place that symmetry doesn't fix is usually taken from those bands, and is only rough.", "Coordinates of k are in the reciprocal axes of the conventional cell."], "values": {"band_gap_eV": 3.0, "gap_type": "indirect, but nearly direct", "valence_top_at": "near k = (0.28, −0.09, 0.36)", "conduction_bottom_at": "zone-boundary point k = (0.5, 0, −0.5)", "least_direct_gap_eV": 3.02, "least_direct_gap_at": "zone-boundary point k = (0.5, 0, −0.5)", "band_gap_with_spin_orbit_eV": 3.01}, "structure": {"cell": {"a": 7.024, "b": 7.975, "c": 8.514, "alpha": 102.8, "beta": 97.48, "gamma": 117.54}, "sites": [["C", "2i", 0.212, -0.01, 0.2275], ["C", "2i", 0.212, 0.8618, 0.3122], ["C", "2i", 0.2383, 0.1717, 0.3175], ["C", "2i", 0.2405, 0.9135, 0.4861], ["C", "2i", 0.2547, 0.7862, 0.7239], ["C", "2i", 0.2699, 0.2273, 0.4901], ["C", "2i", 0.2729, 0.0995, 0.5753], ["C", "2i", 0.2725, 0.6204, 0.9151], ["H", "2i", 0.1239, 0.6122, 0.9475], ["H", "2i", 0.1921, 0.9525, 0.094], ["H", "2i", 0.192, 0.7195, 0.2461], ["H", "2i", 0.2293, 0.6516, 0.484], ["H", "2i", 0.2905, 0.3694, 0.5568], ["H", "2i", 0.2954, 0.1401, 0.7088], ["H", "2i", 0.2764, 0.4857, 0.9145], ["H", "2i", 0.4219, 0.7527, 1.0015], ["O", "2i", 0.2258, 0.2601, 0.0793], ["O", "2i", 0.2292, 0.4535, 0.3034], ["O", "2i", 0.2609, 0.9166, 0.8333], ["O", "2i", 0.262, 0.6274, 0.7465], ["N", "2i", 0.2312, 0.3022, 0.2279], ["N", "2i", 0.2372, 0.7741, 0.5592]], "relaxed_in": "r²SCAN+rVV10", "starting_structure": "a measured one from the Crystallography Open Database"}, "ground_state": {"method": "r²SCAN+rVV10", "program": "dft", "energy_above_hull_meV_per_atom": 344, "band_gap_eV": 2.28, "magnetic_order": "none"}, "notes_on_the_results": {"notes": ["The gap with spin–orbit coupling is HSE06's, plus the 0.01 eV that the coupling adds to the gap in r²SCAN on this structure.", "The remaining notes are on the crystal's structure and ground state.", "Its volume ends 8% smaller than in the measured structure from which it began. The calculation leaves out thermal and zero-point expansion."]}, "run_times": {"this_property": ["HSE06 single point with band energies (44 atoms, 36 k-points, bands at 7 k-points): 31 s on 32 vCPUs (Intel Xeon).", "r²SCAN single point, 2 runs (44 atoms): 4 s (36 k-points) and 9 s (112 k-points) on 16 vCPUs (AMD EPYC).", "r²SCAN single point with band energies, 2 runs (44 atoms, 36 k-points): 11 s (bands at 22 k-points) and 15 s (bands at 78 k-points) on 16 vCPUs (Intel Xeon).", "r²SCAN+SOC single point with band energies (44 atoms, 36 k-points, with a search for the band edges over many further k-points): 35 s on 16 vCPUs (Intel Xeon).", "Together these used 36 vCPU-minutes.", "Of these, the runs added for a study of the band edges with spin–orbit coupling (methods run: r²SCAN, r²SCAN+SOC) used 20 vCPU-minutes.", "A calculation may also rest on runs that weren't added for it."]}}